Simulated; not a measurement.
{"formula": "Hf2AuB2", "space_group": "Cmmm", "property": "relaxed structure and formation energy", "method": {"name": "r²SCAN", "program": "our DFT code", "known_error": "On alloys and other crystals with few anions or none in our tests, it missed measured formation enthalpies by 0.05 eV per atom and volumes by 1.5% on average. Its competing phases and elements may have used any of our builds. Put on one zero, their energies agreed within 0.13 meV per atom in nine of ten, but about one magnetic run in fifty ended in another state."}, "notes": ["A learned potential took the relaxation's first steps, and DFT finished it. No distortion of lower symmetry was looked for, except any that an order of spins or orbitals brings, so the crystal may be unstable against one.", "The values with spin–orbit coupling rest on a further run, with no atom moved. All the others leave it out. In our tests on six compounds, our DFT code and VASP differed by 0.01 eV per atom on average in the coupling's effect on the formation energy.", "The hull is built from a list of measured and predicted phases of these elements, in the same method. Most of those were relaxed by a learned potential and then loosely by DFT, which in a few left the potential's cell as it was.", "In our tests the cohesive energies of 22 transition metals missed by 0.4 eV per atom on average, and a compound carries its elements' errors in proportion.", "The states at the Fermi level are averaged over about 0.1 eV.", "The formation energy is relative to hcp Hf, fcc Au and α-rhombohedral B.", "Our list of phases has no other structure of this formula, so none was compared."], "structure": {"cell": {"a": 3.134, "b": 12.844, "c": 3.412}, "sites": [["Hf", "4i", 0, 0.1442, 0], ["Au", "2c", 0.5, 0, 0.5], ["B", "4j", 0, 0.2797, 0.5]], "relaxed_in": "r²SCAN", "before_relaxation": {"source": "a calculated one from the Open Quantum Materials Database", "space_group": "Cmmm", "cell": {"a": 3.143, "b": 12.941, "c": 3.414}, "sites": [["Hf", "4i", 0, 0.1443, 0], ["Au", "2c", 0.5, 0, 0.5], ["B", "4j", 0, 0.2795, 0.5]]}}, "values": {"formation_energy_eV_per_atom": -0.796, "energy_above_hull_meV_per_atom": 79, "cohesive_energy_eV_per_atom": 6.5, "band_gap_eV": 0.0, "states_at_fermi_level_per_eV_per_atom": 0.37, "unenhanced_sommerfeld_coefficient_mJ_per_K2_per_mol_of_atoms": 0.87, "density_g_per_cm3": 13.92, "volume_Å3_per_atom": 13.73, "magnetic_order": "none", "formation_energy_with_spin_orbit_eV_per_atom": -0.807, "band_gap_with_spin_orbit_eV": 0.0, "states_at_fermi_level_with_spin_orbit_per_eV_per_atom": 0.37, "dimensions_of_bonding": 3, "is_polar": false, "nearest_neighbours_Å": {"B–B": 1.74, "Hf–B": 2.44, "Au–B": 2.83}, "neighbours": {"Hf": "6 B (2 at 2.44 and 4 at 2.51 Å), 4 Au at 2.97 Å and 7 Hf at 3.13 to 3.70 Å", "Au": "2 B at 2.83 Å, 8 Hf at 2.97 Å and 4 Au (2 at 3.13 and 2 at 3.41 Å)", "B": "2 B at 1.74 Å (128° apart), 6 Hf (2 at 2.44 and 4 at 2.51 Å) and 1 Au at 2.83 Å"}, "lowest_mixture_of_other_formulas": [{"formula": "HfB2", "space_group": "P6/mmm", "share_of_atoms": 0.6, "formation_energy_eV_per_atom": -1.07, "structure_is_from": "the Materials Project"}, {"formula": "HfAu", "space_group": "P4/nmm", "share_of_atoms": 0.4, "formation_energy_eV_per_atom": -0.584, "structure_is_from": "the Materials Project"}], "energy_above_that_mixture_meV_per_atom": 79}, "notes_on_the_results": {"notes": ["No lower state came from starting with parallel spins."]}, "run_times": {"relaxation_and_ground_state": ["The learned potential PET-MAD, first guess at the structure, which DFT may not use (5 atoms): 10 s on 4 vCPUs (Intel Xeon).", "Our DFT code, r²SCAN single point, 5 runs (5 atoms): from 6 s (450 k-points, light settings) to 27 s (1,280 k-points) on 4 vCPUs, summing to 87 s.", "Our DFT code, r²SCAN relaxation (5 atoms, 540 k-points, 5 steps): 21 s on 4 vCPUs (Intel Xeon).", "Our DFT code, r²SCAN relaxation (5 atoms, 1,280 k-points, 6 steps): 9 s on 16 vCPUs (AMD EPYC).", "Our DFT code, r²SCAN single point with band energies (5 atoms, 630 k-points, bands at 506 k-points): 18 s on 4 vCPUs (AMD EPYC).", "Our DFT code, r²SCAN single point with density of states (5 atoms, 324 k-points, 2,592-point k-mesh for the density of states): 10 s on 4 vCPUs (AMD EPYC).", "Our DFT code, r²SCAN+SOC single point with density of states (5 atoms, 324 k-points, 2,592-point k-mesh for the density of states): 13 s on 16 vCPUs (AMD EPYC).", "Together these used 16 vCPU-minutes."]}}